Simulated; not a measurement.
{"formula": "ScTi3N4", "space_group": "Cmmm", "property": "phonon-limited electrical resistivity", "method": {"name": "An attempt at harmonic phonons and their coupling to the electrons by linear response in r²SCAN, without spin–orbit coupling", "program": "dft", "known_error": "In our tests, several metals that have been made had an imaginary phonon in PBEsol, and of the 48 that didn't, three had one in r²SCAN."}, "values": {"resistivity_300K_microohm_cm": null}, "structure": {"cell": {"a": 6.077, "b": 8.579, "c": 3.031}, "sites": [["Sc", "2a", 0, 0, 0], ["Ti", "2b", 0.5, 0, 0], ["Ti", "4f", 0.25, 0.25, 0.5], ["N", "4h", 0.2587, 0, 0.5], ["N", "4i", 0, 0.2541, 0]], "relaxed_in": "r²SCAN", "starting_structure": "a calculated one from the Alexandria database"}, "ground_state": {"method": "r²SCAN", "program": "dft", "energy_above_hull_meV_per_atom": 11, "magnetic_order": "none"}, "notes_on_the_results": {"notes": ["No value is given. In r²SCAN it has an imaginary harmonic phonon, of 6.7i meV at q = (0, 0, 0.5) in the reciprocal axes of the cell that is given. The crystal may distort, or be held by its atoms' own motion, or the functional may be wrong. In that phonon, Ti has 99% of the atoms' mean square displacement. That displacement is 53% along b and 47% along a. Of the mean square motion between Ti and its nearest neighbours (N), 34% is along the bonds and the rest across them."]}, "run_times": {"this_property": ["r²SCAN single point, 2 runs (8 atoms): 4 s (120 k-points) and 17 s (1,024 k-points) on 4 vCPUs (Intel Xeon 6975P-C).", "r²SCAN relaxation (8 atoms, 432 k-points, 4 steps): 13 s on 4 vCPUs (Intel Xeon 6975P-C).", "r²SCAN DFPT electron–phonon coupling with its ground state, Boltzmann resistivity and Eliashberg equations, stopped early after an imaginary phonon (8 atoms, 432 k-points, 16-point q-mesh): 2.8 min on 60 vCPUs (Intel Xeon).", "Together these used 2.9 vCPU-hours."]}}